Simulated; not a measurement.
{"material": "amorphous W₈₀Cu₁₅P₅", "nominal_atomic_percent": {"Cu": 15.0, "P": 5.0, "W": 80.0}, "how_its_cells_were_made": "The learned potential PET-MAD-S 1.6 cooled 6 melts of about 100 atoms (starting temperature 3200 to 3700 K) at 35 to 40 K/ps, with its pressure corrected to DFT's, to 45% of their starting temperature, and then to 300 K in a few ps. VASP, in r²SCAN at one k-point, without spin, then relaxed each glass's atoms and volume at 0 K. So fast a quench leaves more disorder than a real glass has, and the composition may really crystallise or unmix.", "cell": "Number 2 of 6. One cell's values scatter about the glass's.", "atoms_in_the_cell": {"Cu": 15, "P": 5, "W": 80}, "structure": {"method": "A learned potential's quench, relaxed in r²SCAN by VASP.", "cubic_cell_side_angstrom": 11.57, "positions_angstrom": {"Cu": [[3.13, 5.33, 2.73], [8.09, 8.04, 1.72], [3.39, 8.44, 3.47], [9.7, 10.61, 10.76], [8.55, 8.86, 4.54], [0.93, 2.82, 9.66], [5.31, 1.1, 5.83], [10.02, 8.65, 0.37], [5.25, 0.03, 11.21], [1.82, 9.97, 6.49], [1.97, 7.93, 5.31], [5.11, 7.15, 2.45], [6.48, 9.28, 2.97], [7.47, 6.85, 3.7], [2.17, 3.14, 2.62]], "P": [[7.5, 8.08, 6.91], [1.85, 4.31, 7.81], [7.85, 1.32, 3.12], [4.23, 5.84, 10.24], [4.81, 4.14, 5.8]], "W": [[4.46, 9.49, 1.22], [1.08, 7.7, 7.85], [10.0, 1.66, 2.18], [8.57, 6.7, 11.1], [3.87, 1.99, 0.87], [7.89, 0.87, 0.41], [0.32, 6.67, 0.65], [3.78, 5.77, 7.55], [11.15, 8.76, 5.54], [2.08, 4.27, 0.27], [6.44, 2.89, 2.01], [8.29, 2.86, 9.31], [10.64, 8.47, 2.84], [2.34, 10.08, 8.97], [0.89, 8.77, 10.7], [9.54, 1.79, 5.06], [0.57, 5.79, 5.99], [11.05, 4.79, 8.18], [11.08, 9.93, 8.3], [10.19, 1.89, 11.0], [6.36, 10.32, 7.06], [5.59, 1.25, 8.58], [1.46, 0.72, 7.85], [3.44, 7.94, 9.68], [5.71, 8.23, 5.17], [3.2, 1.11, 9.88], [10.6, 7.34, 9.58], [2.54, 0.89, 5.26], [8.56, 4.23, 3.48], [7.28, 11.27, 4.76], [9.1, 10.58, 6.66], [3.88, 6.35, 5.01], [9.07, 3.99, 6.5], [3.95, 8.51, 7.11], [0.89, 6.41, 3.34], [7.7, 1.4, 7.04], [6.19, 3.81, 7.79], [3.48, 2.6, 7.26], [4.41, 2.22, 3.65], [9.78, 7.21, 7.08], [11.29, 3.92, 1.57], [2.45, 4.0, 5.0], [3.02, 6.99, 0.61], [7.09, 9.81, 0.06], [7.07, 5.81, 6.06], [2.62, 10.82, 0.02], [0.45, 2.78, 6.44], [5.77, 0.12, 2.24], [10.7, 4.69, 10.75], [3.8, 3.6, 9.73], [2.74, 0.14, 2.49], [6.02, 2.39, 10.89], [10.08, 10.98, 4.0], [4.7, 4.75, 0.89], [3.89, 11.26, 7.31], [9.72, 6.01, 1.92], [4.53, 10.53, 4.46], [0.55, 1.48, 3.63], [1.61, 8.96, 1.73], [10.31, 1.39, 8.09], [6.5, 4.9, 10.42], [5.67, 4.96, 3.68], [1.22, 10.17, 3.97], [5.31, 9.83, 9.46], [11.2, 4.02, 4.12], [1.12, 1.73, 0.67], [8.01, 8.72, 9.22], [1.57, 5.8, 9.76], [11.5, 0.01, 5.97], [0.38, 0.13, 10.19], [5.79, 7.56, 11.44], [8.57, 3.73, 0.5], [6.88, 2.97, 5.05], [6.02, 6.93, 8.69], [8.73, 10.48, 2.01], [9.87, 6.39, 4.6], [11.48, 11.01, 1.38], [7.75, 0.0, 9.43], [8.49, 5.57, 8.7], [7.04, 5.65, 1.47]]}}, "density": {"method": "The volume that VASP's r²SCAN gave after the learned potential's quench.", "known_error": "Against 31 measured amorphous metals it was 3% high on average, and its root-mean-square error in a change was 9%.", "g_per_cm3": 17.0}, "resistivity": {"method": "Calculated by the Kubo–Greenwood formula, in r²SCAN without spin, by our plane-wave PAW DFT code, at 500 eV on a shifted 3×3×3 mesh. The formula's delta function is broadened to a half-width of 0.1 eV at 1/e of its height. The conductivity is averaged over the axes. The structure is VASP's relaxed one, with no thermal motion, so the temperature enters only by the Fermi function. Spin–orbit coupling, localisation beyond the cell, and a real sample's impurities, voids and surfaces are left out.", "known_error": "It narrowly missed our bar on 93 measured amorphous metals with under 40% of Mn, Fe and Co. It was about 10% low on average, and the root-mean-square error of the logarithm was 26% (32% among films), against 53% for one constant. By a split made afterwards, the 71 that are based on transition metals give 21% against 28%, with 83% of clearly different pairs in the right order, where our bar is 85%. All ten that measure over 300 µΩ cm came out at 0.4 to 0.7 of that. Only one of the 93 held nitrogen, and none was a boride or phosphide of an early transition metal.", "at_300_k_microohm_cm": 148.0, "at_other_broadenings_microohm_cm": {"0.05 eV": 152.0, "0.2 eV": 144.0, "0.4 eV": 142.0}, "notes_on_the_results": {"cautions": ["Among the checked alloys that were calculated at 100 to 200 µΩ cm, one constant did as well as this method (22%), so a small difference from another such alloy may not be real."]}}, "density_of_states": {"method": "Our sums over the same levels, in r²SCAN without spin, by our plane-wave PAW DFT code, each broadened by exp(−x²/s²) with s = 0.15 eV, and counting both spins.", "known_error": "It wasn't checked against measurements. A measured Sommerfeld coefficient is larger than the bare one, by the electrons' coupling to vibrations and spins.", "at_the_fermi_level_per_ev_and_atom": 0.61}, "run_times": ["r²SCAN ground state and Kubo–Greenwood sums in our DFT code (100 atoms): 319 s on 16 vCPUs (AMD EPYC)."]}